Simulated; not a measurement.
{"formula": "La4AuO4I3", "space_group": "Amm2", "property": "Mössbauer parameters", "of": {"nucleus": "197Au"}, "method": {"name": "r²SCAN+rVV10", "program": "dft", "known_error": "Those of linear gold(I) were 11 to 38% too small, and those of square-planar gold(III) up to 1.9 mm/s off, most of all where the measured one is near zero."}, "notes": ["Spin–orbit coupling is left out, which can move the gradients at and beside Au and I. In our tests it moved some heavy elements' by next to nothing, and Bi's in Bi₂Se₃ by over half.", "The line was fitted to shifts from −1.47 to +2.45 mm/s, so one outside that range may be further off.", "The remaining notes are on the crystal's structure and ground state.", "In our tests on compounds of Rh, Ir, Pd, Pt or Au with oxygen or a halogen, the gap in r²SCAN+rVV10 was typically 30 to 50% narrower than HSE06's, which may itself be too wide.", "With spin–orbit coupling a gap in r²SCAN+rVV10 is usually too narrow, so it needn't be nearer the real one than the gap without."], "values": {"sites": {"Au": {"isomer_shift_mm_per_s": null, "quadrupole_splitting_mm_per_s": -0.71, "Vzz_1e21_V_per_m2": -6.61, "asymmetry": 0.26, "Vzz_axis": "along c"}}}, "structure": {"cell": {"a": 4.148, "b": 8.301, "c": 16.846}, "sites": [["La", "2a", 0, 0, 0], ["La", "2a", 0, 0, 0.4945], ["La", "4e", 0.5, 0.2436, 0.6381], ["Au", "2a", 0, 0, 0.7369], ["O", "2b", 0.5, 0, 0.0691], ["O", "2b", 0.5, 0, 0.5626], ["O", "4d", 0, 0.2466, 0.5659], ["I", "2a", 0, 0, 0.2406], ["I", "4e", 0.5, 0.2379, 0.885]], "relaxed_in": "r²SCAN+rVV10", "starting_structure": "a calculated one, made by putting other elements into a structure from the Materials Project or the Crystallography Open Database and relaxing it with the learned potential PET-OMat"}, "ground_state": {"method": "r²SCAN+rVV10", "program": "dft", "energy_above_hull_meV_per_atom": 41, "magnetic_order": "none"}, "notes_on_the_results": {"notes": ["The parameters are for atoms at rest. Velocities are for the γ ray of 77.3 keV. The splitting has the sign of eQVzz, for the ground level's tabulated quadrupole moment Q of +547 mb (Stone, IAEA, INDC(NDS)-0833, 2021).", "At Au the isomer shift comes out as +8.38 mm/s.", "By Löwdin's projections in the DFT code, Au's d orbitals hold 9.79 electrons, and dxy + dx²−y² − (dxz + dyz)/2 − dz² is −0.01, with z along the axis of Vzz. These counts move charge from anions to cations, so they compare only between sites with like neighbours, and to about 0.03 electron. A positive imbalance makes Vzz more positive, but uneven p orbitals, which aren't counted, often outweigh it.", "The isomer shift is against a source in Pt, from the density at the nucleus by a straight line that is fitted to the measured shifts of 12 sites. It misses those by nearly a fifth of their range, so the shift isn't given as a value."]}, "run_times": {"this_property": ["r²SCAN+rVV10 single point with electric field gradients (12 atoms, 168 k-points): 1.9 min on 4 vCPUs (Intel Xeon).", "r²SCAN+rVV10 single point (12 atoms, 168 k-points): 77 s on 4 vCPUs (Intel Xeon).", "Together these used 13 vCPU-minutes."]}}